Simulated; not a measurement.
{"formula": "Cs2NaErCl6", "space_group": "Fm-3m", "property": "phonon spectrum", "method": {"name": "harmonic phonons by finite displacements in r²SCAN+rVV10", "program": "Our DFT code for the forces and phonopy 4.13 for the interpolation, with our own scripts for the force constants and sums", "known_error": "In our tests of r²SCAN on insulators without moments, the highest optical frequency at Γ, without any longitudinal shift, was typically 1.3% from the measured one (91 crystals) and the entropy at 298 K 1.2% (62), with nine in ten within about 6 and 4%, but one soft polar mode was 30% too low."}, "notes": ["The force constants are from frozen waves at 6 distinct wavevectors, on a superlattice that is at least 21 Å across.", "The LO–TO splitting is from Born charges and ε∞ found by perturbation theory in our DFT code with r²SCAN.", "The sums over the modes are given whether or not the crystal survives to each temperature, and leave out anharmonicity and thermal expansion.", "The sums also lack the part of the 4f electrons that are held in the core.", "An instability between the calculated wavevectors could be missed, as could a weak one to a uniform strain.", "The Debye temperature is that of a Debye spectrum with the same mean frequency, and can lie far from the usual one, which rests on the sound waves.", "The dispersion's lines are in the reciprocal axes of the conventional cell, and run from Γ up to the wave that doubles the primitive cell. A point with * is interpolated, which is least sure for the lowest branches, and can make a real mode imaginary. At ζ = 0 the longitudinal modes have their shift for that direction.", "Our tests of these vibrations against measurement had no crystal with a partly filled 4f shell in the core.", "The remaining notes are on the crystal's structure and ground state.", "Er is calculated as trivalent, with its 4f electrons held in the core, so their moment and levels are left out. Its PAW file is pslibrary's, regenerated with an added f projector that was set by agreement with VASP.", "The gap in r²SCAN+rVV10 is usually too narrow, but the 4f levels that are left out, above all Pr's and Tb's, can really lie inside a wide gap, and make the real one narrower still."], "structure": {"cell": {"a": 10.59}, "sites": [["Cs", "8c", 0.25, 0.25, 0.25], ["Na", "4a", 0, 0, 0], ["Er", "4b", 0.5, 0.5, 0.5], ["Cl", "24e", 0.2555, 0, 0]], "relaxed_in": "r²SCAN+rVV10", "starting_structure": "a calculated one from the Materials Project"}, "values": {"has_imaginary_modes": false, "highest_frequency_cm-1": 307, "optical_frequencies_at_gamma_cm-1": [31, 31, 31, 48, 48, 48, 57, 57, 57, 84, 84, 84, 107, 107, 107, 130, 130, 130, 185, 185, 185, 241, 241, 262, 262, 262, 300], "frequencies_at_zone_boundary_cm-1": {"X": [34, 42, 42, 43, 43, 44, 54, 54, 61, 61, 75, 75, 88, 89, 89, 108, 108, 115, 115, 120, 137, 186, 186, 191, 241, 262, 262, 263, 271, 294], "L": [38, 38, 43, 43, 48, 53, 54, 60, 60, 62, 62, 73, 74, 94, 94, 115, 115, 123, 123, 131, 135, 168, 168, 175, 246, 246, 259, 259, 292, 307]}, "dispersion_cm-1": {"(ζ, 0, 0)": {"ζ = 0": [0, 0, 0, 31, 31, 31, 48, 48, 48, 57, 57, 63, 84, 84, 84, 107, 107, 130, 130, 130, 137, 185, 185, 186, 241, 241, 262, 262, 296, 300], "ζ = 1/2": [26, 26, 32, 45, 46, 48, 48, 52, 52, 58, 58, 76, 86, 86, 86, 107, 107, 124, 124, 132, 133, 173, 185, 185, 241, 251, 262, 262, 285, 301], "ζ = 1": [34, 42, 42, 43, 43, 44, 54, 54, 61, 61, 75, 75, 88, 89, 89, 108, 108, 115, 115, 120, 137, 186, 186, 191, 241, 262, 262, 263, 271, 294]}, "(ζ, ζ, 0)": {"ζ = 0": [0, 0, 0, 31, 31, 31, 48, 48, 48, 57, 57, 63, 84, 84, 84, 107, 107, 130, 130, 130, 137, 185, 185, 186, 241, 241, 262, 262, 296, 300], "ζ = 1/2": [35, 37, 45, 45, 49, 51, 53, 55, 56, 59, 64, 73, 81, 88, 94, 108, 113, 122, 124, 130, 134, 168, 173, 187, 246, 247, 259, 262, 287, 303], "ζ = 1": [34, 42, 42, 43, 43, 44, 54, 54, 61, 61, 75, 75, 88, 89, 89, 108, 108, 115, 115, 120, 137, 186, 186, 191, 241, 262, 262, 263, 271, 294]}, "(ζ, ζ, ζ)": {"ζ = 0": [0, 0, 0, 31, 31, 31, 48, 48, 48, 57, 57, 63, 84, 84, 84, 107, 107, 130, 130, 130, 137, 185, 185, 186, 241, 241, 262, 262, 296, 300], "ζ = 1/4*": [26, 26, 40, 42, 43, 43, 48, 49, 49, 61, 61, 66, 80, 88, 88, 109, 109, 127, 127, 130, 137, 177, 177, 180, 244, 244, 260, 260, 293, 304], "ζ = 1/2": [38, 38, 43, 43, 48, 53, 54, 60, 60, 62, 62, 73, 74, 94, 94, 115, 115, 123, 123, 131, 135, 168, 168, 175, 246, 246, 259, 259, 292, 307]}}, "density_of_states": {"bin_width_cm-1": 20, "percent_of_modes": [0, 6, 24, 11, 9, 9, 11, 0, 5, 5, 0, 0, 9, 5, 4, 2]}, "mean_frequency_cm-1": 125, "mean_frequency_by_element_cm-1": {"Cs": 48, "Na": 180, "Er": 114, "Cl": 143}, "debye_temperature_of_the_mean_frequency_K": 239, "widest_gap_cm-1": 50, "branch_groups": [{"branches": 15, "range_cm-1": [0, 94], "kinetic_energy_percent": {"Cl": 49, "Cs": 40, "Er": 11}}, {"branches": 6, "range_cm-1": [107, 137], "kinetic_energy_percent": {"Cl": 86, "Er": 11}}, {"branches": 3, "range_cm-1": [168, 191], "kinetic_energy_percent": {"Na": 82}}, {"branches": 4, "range_cm-1": [241, 263], "kinetic_energy_percent": {"Cl": 86}}, {"branches": 2, "range_cm-1": [271, 307], "kinetic_energy_percent": {"Cl": 89}}], "zero_point_energy_meV_per_atom": 23.2, "vibrational_free_energy_meV_per_atom": {"50 K": 22, "100 K": 14, "200 K": -15, "298 K": -55, "600 K": -221, "1000 K": -501}, "vibrational_entropy_J_per_K_mol_atoms": {"50 K": 8.9, "100 K": 19.7, "200 K": 34.3, "298 K": 43.7, "600 K": 60.7, "1000 K": 73.4}, "isochoric_heat_capacity_J_per_K_mol_atoms": {"50 K": 12.4, "100 K": 18.7, "200 K": 22.8, "298 K": 23.9, "600 K": 24.7, "1000 K": 24.8}, "isochoric_specific_heat_at_298_K_J_per_g_K": 0.358, "mean_on_site_force_constant_N_per_m": {"Cs": 20, "Na": 46, "Er": 186, "Cl": 58}, "rms_displacement_along_one_axis_at_298_K_Å": {"Cs": 0.166, "Na": 0.127, "Er": 0.106, "Cl": 0.175}, "rms_displacement_along_one_axis_at_0_K_Å": {"Cs": 0.053, "Na": 0.067, "Er": 0.037, "Cl": 0.07}}, "ground_state": {"method": "r²SCAN+rVV10", "program": "our DFT code", "energy_above_hull_meV_per_atom": 0, "magnetic_order_without_4f_moments": "none"}, "notes_on_the_results": {"notes": ["The optical frequencies at Γ are without the shift of the longitudinal modes, which takes none above the highest.", "The zone's boundary is listed only where a wave doubles the cell. The softest mode there has 100% of its kinetic energy on Cl, and moves the atoms mostly across the wavevector. Cl moves furthest."]}, "run_times": {"this_property": ["Our DFT code, r²SCAN+rVV10 single point, 5 runs (10 atoms, 4×4×4 k-mesh): 11 to 34 s each on 4 vCPUs (AMD EPYC), summing to 2.2 min.", "Our DFT code, r²SCAN+rVV10 single point, 20 runs: from 10 s (20 atoms, 32 k-points) to 63 s (40 atoms, 16 k-points) on 16 vCPUs (AMD EPYC), summing to 9.2 min.", "Our DFT code, r²SCAN DFPT permittivity and Born charges with their ground state (10 atoms, 3×3×3 k-mesh, 4×4×4 k-mesh for the field's response in a reduced basis, 10×10×10 k-mesh for the sum of the electric susceptibility): 3.6 min on 4 vCPUs (AMD EPYC).", "phonopy, phonon spectrum and thermal properties from given force constants (10 atoms): 2 s on 4 vCPUs (Intel Xeon).", "phonopy, phonon density of states from given force constants (10 atoms): 3 s on 4 vCPUs (Intel Xeon).", "phonopy, phonon dispersion from given force constants (10 atoms): 2 s on 4 vCPUs (Intel Xeon).", "Together these used 2.8 vCPU-hours."]}}